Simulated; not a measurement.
{"formula": "LiTaSiO5", "space_group": "C2/c", "property": "infrared spectrum", "method": {"name": "r²SCAN, from the harmonic vibrations at Γ and the Born charges", "program": "dft", "known_error": "In our tests of r²SCAN on 200 measured infrared and Raman lines of 41 crystals, half of the frequencies were within 1.6% and nine in ten within 7%, soft ones worst, but no intensity was compared with a measurement."}, "notes": ["By symmetry, the optical modes are 9Ag + 12Bg, seen in Raman spectra alone; and 11Au + 13Bu, seen in infrared spectra alone.", "Only a few kinds of bond are examined in naming a mode's motion, so it may also stretch others.", "The lines are at their harmonic, transverse frequencies, and a negative one is imaginary. Stability away from Γ wasn't calculated. Intensities are areas, averaged over directions and for a mole of the formula as it's written. A relative one has the largest as 100, and is null where symmetry forbids the line. Brackets give the direction of the field that is absorbed. Only the main shares of the kinetic energy are given.", "The values leave out spin–orbit coupling.", "The remaining notes are on the crystal's structure and ground state.", "In a wide-gap oxide of Ti, V, Nb, Ta, Mo or W, the gap in r²SCAN is typically 0 to 15% below the measured edge of absorption, by our tests."], "caution": "Some of these results are doubtful; see the notes after them.", "values": {"infrared_active_lines": 24, "strongest_line_cm-1": null, "as_calculated_for_the_unstable_structure": {"strongest_line_cm-1": 534, "its_intensity_km_per_mol": 2011, "total_intensity_km_per_mol": 10140, "highest_polar_longitudinal_frequency_cm-1": 1075, "lines": [{"frequency_cm-1": -162, "symmetry": "Bu (⊥ b)", "relative_intensity": 9, "raman_active": false, "kinetic_energy": "Li 74%, O 16%"}, {"frequency_cm-1": -131, "symmetry": "Bg", "relative_intensity": null, "raman_active": true, "kinetic_energy": "Li 82%, O 17%"}, {"frequency_cm-1": 64, "symmetry": "Bg", "relative_intensity": null, "raman_active": true, "kinetic_energy": "O 80%", "motion": "turns SiO₄ groups"}, {"frequency_cm-1": 94, "symmetry": "Bu (⊥ b)", "relative_intensity": 10, "raman_active": false, "kinetic_energy": "Ta 62%, O 23%"}, {"frequency_cm-1": 135, "symmetry": "Au (∥ b)", "relative_intensity": 1, "raman_active": false, "kinetic_energy": "Ta 67%, O 31%"}, {"frequency_cm-1": 139, "symmetry": "Bu (⊥ b)", "relative_intensity": 22, "raman_active": false, "kinetic_energy": "Ta 45%, O 43%"}, {"frequency_cm-1": 166, "symmetry": "Ag", "relative_intensity": null, "raman_active": true, "kinetic_energy": "O 96%", "motion": "turns SiO₄ groups"}, {"frequency_cm-1": 171, "symmetry": "Bg", "relative_intensity": null, "raman_active": true, "kinetic_energy": "O 74%"}, {"frequency_cm-1": 201, "symmetry": "Au (∥ b)", "relative_intensity": 0, "raman_active": false, "kinetic_energy": "Ta 64%, O 36%"}, {"frequency_cm-1": 212, "symmetry": "Bu (⊥ b)", "relative_intensity": 4, "raman_active": false, "kinetic_energy": "O 66%"}, {"frequency_cm-1": 239, "symmetry": "Au (∥ b)", "relative_intensity": 3, "raman_active": false, "kinetic_energy": "O 64%, Ta 34%"}, {"frequency_cm-1": 245, "symmetry": "Bg", "relative_intensity": null, "raman_active": true, "kinetic_energy": "O 77%, Si 15%"}, {"frequency_cm-1": 263, "symmetry": "Bu (⊥ b)", "relative_intensity": 36, "raman_active": false, "kinetic_energy": "O 75%, Li 15%"}, {"frequency_cm-1": 274, "symmetry": "Bu (⊥ b)", "relative_intensity": 5, "raman_active": false, "kinetic_energy": "Li 51%, O 33%, Ta 17%"}, {"frequency_cm-1": 293, "symmetry": "Bu (⊥ b)", "relative_intensity": 17, "raman_active": false, "kinetic_energy": "O 68%, Li 18%"}, {"frequency_cm-1": 307, "symmetry": "Bg", "relative_intensity": null, "raman_active": true, "kinetic_energy": "Li 85%"}, {"frequency_cm-1": 308, "symmetry": "Ag", "relative_intensity": null, "raman_active": true, "kinetic_energy": "O 78%, Si 19%"}, {"frequency_cm-1": 315, "symmetry": "Au (∥ b)", "relative_intensity": 9, "raman_active": false, "kinetic_energy": "O 54%, Ta 29%, Si 16%"}, {"frequency_cm-1": 352, "symmetry": "Au (∥ b)", "relative_intensity": 2, "raman_active": false, "kinetic_energy": "O 92%", "motion": "bends SiO₄ groups"}, {"frequency_cm-1": 363, "symmetry": "Bu (⊥ b)", "relative_intensity": 19, "raman_active": false, "kinetic_energy": "O 92%"}, {"frequency_cm-1": 365, "symmetry": "Ag", "relative_intensity": null, "raman_active": true, "kinetic_energy": "O 96%", "motion": "bends SiO₄ groups"}, {"frequency_cm-1": 368, "symmetry": "Ag", "relative_intensity": null, "raman_active": true, "kinetic_energy": "O 87%"}, {"frequency_cm-1": 377, "symmetry": "Bg", "relative_intensity": null, "raman_active": true, "kinetic_energy": "O 95%"}, {"frequency_cm-1": 411, "symmetry": "Au (∥ b)", "relative_intensity": 20, "raman_active": false, "kinetic_energy": "O 91%", "motion": "bends SiO₄ groups"}, {"frequency_cm-1": 428, "symmetry": "Bg", "relative_intensity": null, "raman_active": true, "kinetic_energy": "O 88%"}, {"frequency_cm-1": 432, "symmetry": "Au (∥ b)", "relative_intensity": 11, "raman_active": false, "kinetic_energy": "O 67%, Ta 30%"}, {"frequency_cm-1": 486, "symmetry": "Bu (⊥ b)", "relative_intensity": 1, "raman_active": false, "kinetic_energy": "Si 46%, O 46%", "motion": "bends SiO₄ groups"}, {"frequency_cm-1": 487, "symmetry": "Ag", "relative_intensity": null, "raman_active": true, "kinetic_energy": "O 88%"}, {"frequency_cm-1": 505, "symmetry": "Bg", "relative_intensity": null, "raman_active": true, "kinetic_energy": "O 55%, Si 45%", "motion": "bends SiO₄ groups"}, {"frequency_cm-1": 534, "symmetry": "Bu (⊥ b)", "relative_intensity": 100, "raman_active": false, "kinetic_energy": "O 86%", "motion": "stretches Ta–O"}, {"frequency_cm-1": 550, "symmetry": "Au (∥ b)", "relative_intensity": 14, "raman_active": false, "kinetic_energy": "Li 69%, O 27%"}, {"frequency_cm-1": 554, "symmetry": "Ag", "relative_intensity": null, "raman_active": true, "kinetic_energy": "Li 59%, O 37%"}, {"frequency_cm-1": 578, "symmetry": "Bu (⊥ b)", "relative_intensity": 4, "raman_active": false, "kinetic_energy": "O 70%, Si 23%", "motion": "bends SiO₄ groups"}, {"frequency_cm-1": 605, "symmetry": "Bg", "relative_intensity": null, "raman_active": true, "kinetic_energy": "O 64%, Si 33%", "motion": "bends SiO₄ groups"}, {"frequency_cm-1": 624, "symmetry": "Ag", "relative_intensity": null, "raman_active": true, "kinetic_energy": "O 54%, Si 28%, Li 19%", "motion": "bends SiO₄ groups"}, {"frequency_cm-1": 625, "symmetry": "Au (∥ b)", "relative_intensity": 2, "raman_active": false, "kinetic_energy": "O 52%, Si 25%, Li 18%", "motion": "bends SiO₄ groups"}, {"frequency_cm-1": 778, "symmetry": "Bg", "relative_intensity": null, "raman_active": true, "kinetic_energy": "O 88%", "motion": "stretches Ta–O"}, {"frequency_cm-1": 867, "symmetry": "Bu (⊥ b)", "relative_intensity": 88, "raman_active": false, "kinetic_energy": "O 62%, Si 37%", "motion": "stretches Si–O antisymmetrically"}, {"frequency_cm-1": 891, "symmetry": "Bu (⊥ b)", "relative_intensity": 43, "raman_active": false, "kinetic_energy": "O 66%, Si 34%", "motion": "stretches Si–O antisymmetrically"}, {"frequency_cm-1": 900, "symmetry": "Bg", "relative_intensity": null, "raman_active": true, "kinetic_energy": "O 69%, Si 31%", "motion": "stretches Si–O antisymmetrically"}, {"frequency_cm-1": 905, "symmetry": "Au (∥ b)", "relative_intensity": 81, "raman_active": false, "kinetic_energy": "O 59%, Si 40%", "motion": "stretches Si–O antisymmetrically"}, {"frequency_cm-1": 936, "symmetry": "Ag", "relative_intensity": null, "raman_active": true, "kinetic_energy": "O 65%, Si 35%", "motion": "stretches Si–O antisymmetrically"}, {"frequency_cm-1": 952, "symmetry": "Au (∥ b)", "relative_intensity": 0, "raman_active": false, "kinetic_energy": "O 98%", "motion": "stretches Si–O symmetrically"}, {"frequency_cm-1": 1003, "symmetry": "Ag", "relative_intensity": null, "raman_active": true, "kinetic_energy": "O 100%", "motion": "stretches Si–O symmetrically"}, {"frequency_cm-1": 1058, "symmetry": "Bg", "relative_intensity": null, "raman_active": true, "kinetic_energy": "O 79%, Si 21%", "motion": "stretches Si–O antisymmetrically"}]}}, "structure": {"cell": {"a": 7.423, "b": 7.949, "c": 7.421, "beta": 119.16}, "sites": [["Li", "4e", 0, 0.3166, 0.25], ["Ta", "4a", 0, 0, 0], ["Si", "4e", 0, 0.6422, 0.25], ["O", "4e", 0, 0.0761, 0.25], ["O", "8f", 0.0137, 0.2391, 0.5786], ["O", "8f", 0.1933, 0.488, 0.8542]], "relaxed_in": "r²SCAN", "starting_structure": "a calculated one from the Materials Cloud three-dimensional crystals database, as copied in the data set Massive Atomic Diversity"}, "ground_state": {"method": "r²SCAN", "program": "dft", "energy_above_hull_meV_per_atom": 6, "magnetic_order": "none"}, "notes_on_the_results": {"notes": ["The second strongest line, at 867 cm⁻¹, is 88% as strong as the strongest, so a small error could make them change places. No line or strength counts as a value, since the structure is unstable.", "The Born charges, as means over directions and each element's atoms, are 1.13 for Li, 6.77 for Ta, 3.93 for Si and −2.37 for O. A line's dipole needn't follow from the mean Born charges, since their principal values run from 5.33 to 8.45 for Ta and from −5.98 to −1.08 for O.", "An imaginary frequency means that in r²SCAN the crystal would distort along that vibration. Moving the atoms along the vibration at 162i cm⁻¹ would lower the space group to Cc.", "The remaining notes are on the crystal's structure and ground state.", "The crystal lies 6 meV per atom above another structure of this formula, a measured one (COD 1534486) in space group P2_1/c."]}, "run_times": {"this_property": ["r²SCAN DFPT Γ-point phonons, permittivity and Born charges with their ground state (16 atoms, 45 k-points, further k-points of its own for the field's response): 38 s on 16 vCPUs (Intel Xeon)."]}}